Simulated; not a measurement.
{"formula": "K7Nb(SO4)6", "space_group": "R-3", "property": "electric field gradients and quadrupole couplings", "method": {"name": "r²SCAN", "program": "dft", "known_error": "In our tests on 74 crystals, 83 quadrupole couplings of various elements lay typically 10% from the measured ones, and within 25% four times in five, though small ones can be far off."}, "notes": ["The gradients are for atoms at rest. Vzz is the tensor's principal value of largest size. A coupling is the size of eQVzz/h, for the isotope's tabulated quadrupole moment Q (Stone, IAEA, INDC(NDS)-0833, 2021). A site's number counts its element's sites in the structure's order.", "The remaining notes are on the crystal's structure and ground state.", "In a wide-gap oxide of Ti, V, Nb, Ta, Mo or W, the gap in r²SCAN is typically 0 to 15% below the measured edge of absorption, by our tests."], "values": {"sites": {"K1": {"Vzz_1e21_V_per_m2": 2.19, "asymmetry": 0.0, "isotope": "39K", "quadrupole_coupling_size_MHz": 3.19, "highest_NQR_line_MHz": 1.6}, "K2": {"Vzz_1e21_V_per_m2": 1.41, "asymmetry": 0.48, "isotope": "39K", "quadrupole_coupling_size_MHz": 2.06, "highest_NQR_line_MHz": 1.07}, "Nb": {"Vzz_1e21_V_per_m2": -2.0, "asymmetry": 0.0, "Vzz_axis": "along c", "isotope": "93Nb", "quadrupole_coupling_size_MHz": 15.5, "highest_NQR_line_MHz": 2.58}, "S": {"Vzz_1e21_V_per_m2": 6.08, "asymmetry": 0.1, "isotope": "33S", "quadrupole_coupling_size_MHz": 10.2, "highest_NQR_line_MHz": 5.11}, "O1": {"Vzz_1e21_V_per_m2": 13.0, "asymmetry": 0.13, "isotope": "17O", "quadrupole_coupling_size_MHz": 8.02, "highest_NQR_line_MHz": 2.4}, "O2": {"Vzz_1e21_V_per_m2": 13.1, "asymmetry": 0.14, "isotope": "17O", "quadrupole_coupling_size_MHz": 8.12, "highest_NQR_line_MHz": 2.43}, "O3": {"Vzz_1e21_V_per_m2": 13.8, "asymmetry": 0.02, "isotope": "17O", "quadrupole_coupling_size_MHz": 8.57, "highest_NQR_line_MHz": 2.57}, "O4": {"Vzz_1e21_V_per_m2": 13.0, "asymmetry": 0.12, "isotope": "17O", "quadrupole_coupling_size_MHz": 8.02, "highest_NQR_line_MHz": 2.4}}}, "structure": {"cell": {"a": 15.263, "c": 9.234}, "sites": [["K", "3a", 0, 0, 0], ["K", "18f", 0.0497, 0.447, 0.7814], ["Nb", "3b", 0, 0, 0.5], ["S", "18f", 0.0333, 0.1914, 0.7249], ["O", "18f", -0.0042, 0.7385, 0.3347], ["O", "18f", 0.0114, 0.8473, 0.1325], ["O", "18f", 0.0149, 0.9026, 0.3775], ["O", "18f", 0.0887, 0.8579, 0.7235]], "relaxed_in": "r²SCAN", "starting_structure": "a measured one from the Crystallography Open Database"}, "ground_state": {"method": "r²SCAN", "program": "dft", "energy_above_hull_meV_per_atom": 0, "magnetic_order": "none"}, "notes_on_the_results": {"notes": ["By Löwdin's projections, Nb's d orbitals hold 2.93 electrons, and dxy + dx²−y² − (dxz + dyz)/2 − dz² is −0.06, with z along the axis of Vzz. These counts move charge from anions to cations, so they compare only between sites with like neighbours, and to about 0.03 electron. A positive imbalance makes Vzz more positive, but uneven p orbitals, which aren't counted, often outweigh it."]}, "run_times": {"this_property": ["r²SCAN single point with electric field gradients (38 atoms, 4×4×4 k-mesh): 16 s on 16 vCPUs (AMD EPYC).", "r²SCAN single point (38 atoms, 4×4×4 k-mesh): 17 s on 16 vCPUs (AMD EPYC).", "Together these used 8.8 vCPU-minutes."]}}